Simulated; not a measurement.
{"formula": "C12H8N4O9", "space_group": "P-1", "property": "refractive index and optical absorption", "method": {"name": "r²SCAN+rVV10 by independent particles, moved to HSE06's gap, without excitons, local fields, phonons or spin–orbit coupling", "program": "dft", "known_error": "In our tests on three crystals of molecules or rare-gas atoms the refractive index was 6 to 9% too high, partly because their relaxed cells are denser than the measured ones."}, "notes": ["Local fields, which are strong in a molecule or a molecular ion, would lower the index most along its bonds, and can halve the birefringence, though they hardly changed a carbonate's.", "The onsets rest on HSE06's gap, which is too narrow in such crystals, and leave out excitons, which lower a real edge and so take back much of that error, or reverse it. In our two tests, that gap lay 0.3 and 0.4 eV above the measured edge of absorption.", "Coordinates of k are in the reciprocal axes of the conventional cell.", "The remaining notes are on the crystal's structure and ground state.", "In a crystal of molecules, the gap in r²SCAN+rVV10 was typically 35 to 45% narrower than by G₀W₀ in our tests."], "caution": "The crystal's structure or ground state is in some doubt; see the notes after the results.", "structure": {"cell": {"a": 7.971, "b": 7.584, "c": 11.621, "alpha": 91.21, "beta": 93.22, "gamma": 112.35}, "sites": [["C", "2i", 0.0334, 0.2633, 0.0218], ["C", "2i", 0.1029, 0.2062, 0.9275], ["C", "2i", 0.1345, 0.3071, 0.1263], ["C", "2i", 0.1503, 0.788, 0.4576], ["C", "2i", 0.2095, 0.9811, 0.487], ["C", "2i", 0.2193, 0.6761, 0.5209], ["C", "2i", 0.2763, 0.2026, 0.9348], ["C", "2i", 0.312, 0.2973, 0.1441], ["C", "2i", 0.3389, 0.0585, 0.5793], ["C", "2i", 0.3728, 0.2428, 0.0397], ["C", "2i", 0.4018, 0.2648, 0.6135], ["C", "2i", 0.4073, 0.9418, 0.6391], ["H", "2i", 0.0995, 0.7283, 0.9865], ["H", "2i", 0.0517, 0.7239, 0.3859], ["H", "2i", 0.1595, 1.0734, 0.438], ["H", "2i", 0.1826, 0.5255, 0.5028], ["H", "2i", 0.3327, 0.1643, 0.8604], ["H", "2i", 0.3964, 0.6714, 0.6549], ["H", "2i", 0.4283, 0.5375, 0.2874], ["H", "2i", 0.5101, -0.0087, 0.71], ["O", "2i", 0.0531, 0.5547, 0.803], ["O", "2i", 0.0636, 0.0969, 0.7388], ["O", "2i", 0.1015, 0.3457, 0.3201], ["O", "2i", 0.1638, 0.8669, 0.1843], ["O", "2i", 0.3293, 0.3666, 0.5725], ["O", "2i", 0.3521, 0.6919, 0.0356], ["O", "2i", 0.406, 0.8518, 0.8802], ["O", "2i", 0.4119, 0.3448, 0.2366], ["O", "2i", 0.5407, 0.3219, 0.6907], ["N", "2i", 0.0064, 0.8575, 0.1793], ["N", "2i", 0.0561, 0.3705, 0.2208], ["N", "2i", 0.3445, 0.7554, 0.6087], ["N", "2i", 0.4489, 0.7666, 0.9578]], "relaxed_in": "r²SCAN+rVV10", "starting_structure": "a measured one from the Crystallography Open Database"}, "values": {"refractive_index_at_long_wavelengths": 1.88, "electronic_permittivity": 3.52, "refractive_index_at_589_nm": 1.98, "refractive_index_at_589_nm_by_polarisation": {"at 43° from b": 1.7, "at 39° from a": 1.97, "at 37° from c": 2.23}, "birefringence_at_long_wavelengths": 0.417, "birefringence_at_589_nm": 0.526, "abbe_number": 9.4, "onset_of_direct_absorption_at_1_per_μm_eV": 3.28, "onset_above_band_gap_eV": 0.01, "onset_of_direct_absorption_at_10_per_μm_eV": 3.37, "direct_absorption_at_589_nm_per_μm": 0, "efficiency_of_an_ideal_solar_cell_0.5_μm_thick_by_direct_absorption_percent": 2.4}, "ground_state": {"method": "r²SCAN+rVV10", "program": "dft", "energy_above_hull_meV_per_atom": 484, "magnetic_order": "none"}, "notes_on_the_results": {"notes": ["Every transition is moved up by 0.82 eV, which makes the least direct gap 3.28 eV, as in HSE06. That is also its band gap, to within 0.02 eV.", "The transition across r²SCAN+rVV10's least direct gap, at a point near k = (0.19, −0.46, 0.36), is weak: its Kane energy 2|p|²/m is 0.06 eV, as a mean over polarisations. The first transition at that point whose mean Kane energy is 1 eV or more lies 0.33 eV higher. But absorption is strong just above that gap, so the transition across the least direct gap doesn't describe the edge.", "Some polarisation reaches 1 per μm at 3.28 eV, and at 3.75 eV all of them do, a spread of 0.48 eV. The first polarisation lies at 23° from a and the last at 35° from b, 79° apart.", "Up to 10 eV, the mean ε₂, smoothed by 0.1 eV, has peaks of 6.2 at 3.6 eV, 4.1 at 5.8 eV and 1.2 at 8.7 eV.", "The remaining notes are on the crystal's structure and ground state.", "The crystal's relaxation moved far from the starting structure.", "Its volume ends 9% smaller and its cell's b ends 6% shorter than in the measured structure from which it began. The calculation leaves out thermal and zero-point expansion."]}, "run_times": {"this_property": ["HSE06 single point with band energies (66 atoms, 18 k-points, bands at 8 k-points): 72 s on 32 vCPUs (Intel Xeon).", "r²SCAN+rVV10 single point with independent-particle optics (66 atoms, 32 k-points, 16-point k-mesh for the optics, 288 bands, k·p interpolation between the k-points): 87 s on 16 vCPUs (Intel Xeon).", "r²SCAN+rVV10 single point with independent-particle optics (66 atoms, 32 k-points, 1 k-point for the optics, 85 empty bands): 52 s on 16 vCPUs (Intel Xeon).", "Together these used 75 vCPU-minutes."]}}